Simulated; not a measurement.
{"series": "Cl on the dangling bonds in a stack of SiO₂ on the polar faces of GaN", "what_changes": "the site", "about": "These values are gathered from the members' own records, and the series may have further members that aren't given here. A pair of members is compared in the methods that have both. The methods disagree on it if two put it in opposite orders, each by more than any stated margin, and it's otherwise too close to tell if one is within that margin. Signs are counted likewise. A percentage is null where the mean size is within the margin. Agreement between methods doesn't show that they're right.", "quantities": [{"quantity": "the binding energy against the free atoms or radicals, in eV, with the Fermi level at mid-gap in GaN", "methods_and_checks": ["Plane-wave PAW DFT, with waves that fade out about a cutoff of 510 eV and end at 561, the one k-point (¼, ¼, ¼) and 0.01 eV of Gaussian smearing. The meta-GGA r²SCAN and the screened hybrid HSE06 each relaxed all the atoms, at a fixed lattice. The learned potential PET-MAD proposed the forms. Each defect is in its lowest held charge, and a group such as OH is whole unless a note says otherwise. A layer's band edges are calculated apart, in the same functional on a k-mesh, and lined up by the potential at its inner atoms. They are the bulk material's, and lack a thin layer's confinement, though a monolayer's are those of the lone sheet. A crystal's have r²SCAN's shift from spin–orbit coupling, which nothing else has, and a glass's lie in the tails of its bands. Against 10 measured activation energies of H₂'s reaction with dangling bonds and of the H's loss, with zero-point terms, HSE06 was 0.35 eV off on average (16% of their size). That missed our marks, but beat predicting no change between like cases. The others' mean misses were: HISS 0.36 eV (17%), r²SCAN 0.39 eV (18%). At the Si and Ge of a channel, its barriers counted from H₂ in the gas were on average 0.33 eV too low (21%), and its energies to free an H atom 0.48 eV too high (18%). Some of the measured barriers count from H₂ dissolved in the oxide, which could move that first error by 0.1 eV (6%) either way. Those are all in Si, SiGe, SiC or SiO₂, and no other material's, passivant's or step's energy was checked. r²SCAN's anharmonic X–H stretches were on average 2.6% from 12 measured ones, some of them on free surfaces. That failed our check, as it did no better between like cases than predicting no change. Against 10 measured levels of dangling bonds at Si and SiC under SiO₂, HSE06 was 0.58 eV off on average (28% of the gap). That failed our check, as it did no better between like cases than predicting no change. On Si its +1/0 levels were on average 0.31 eV too low (28%), and its 0/−1 levels 0.13 eV too high (12%). On SiC those of a C adatom over a second-layer C, which may not be the measured centre, were 2.01 eV too high (62%). On the hollow site, which was tried afterwards, its +1/0 level was 0.43 eV too low (13%), and its 0/−1 level 0.92 eV too high (28%). Against 46 measured levels of main-group defects in bulk crystals, placed in the middle of such stacks' channels, HSE06 gave a value for 43, and was 0.13 eV off on average (7% of the gap). That missed our marks, but beat predicting no change between like cases. Against 24 measured levels of transition metals placed likewise, HSE06 was 0.18 eV off on average (13% of the gap). That passed our check. Against 9 measured levels in insulators, which are less surely assigned, HSE06 gave a value for 7, and was 0.54 eV off on average (8% of the insulator's calculated gap), mostly too low. That missed our marks, but beat predicting no change between like cases. Against 36 measured valence offsets at insulators, HSE06 was 0.73 eV off on average (36% of their size), mostly too low. That missed our marks, but beat predicting no change between like cases. HSE06's isotropic hyperfine couplings were a median of 22% from 9 measured ones. That missed our marks, but beat predicting no change between like cases. For SiO₂ on the polar faces of GaN, the HSE06 barrier for holes from GaN into amorphous SiO₂, at its (0001) face, is 1.16 eV (53%) under the median of 4 laboratories' measurements, which span 1.4 eV. For SiO₂ on the polar faces of GaN, the HSE06 barrier for holes from GaN into amorphous SiO₂, at its (000-1) face, is 1.60 eV (60%) under the median of 2 laboratories' measurements, which span 1.1 eV. For SiO₂ on the polar faces of GaN, the HSE06 barrier for electrons from GaN into amorphous SiO₂, at its (0001) face, is 0.31 eV (11%) over one laboratory's measurement. For SiO₂ on the polar faces of GaN, the HSE06 barrier for electrons from GaN into amorphous SiO₂, at its (000-1) face, is 1.10 eV (52%) over one laboratory's measurement."], "members": [{"member": "a dangling bond on Ga, backed by three N, at H155, 0.7 Å into the GaN from interface 1, the Ga face, (0001), of GaN under SiO₂", "note": "At mid-gap HSE06 has the charge +1 when bare, and 0 with the passivant. The stack was built round an H atom at this site, so a larger passivant may have less room than one that was there as the insulator grew. In HSE06 the passivant isn't only a cap, as it also bonds to other atoms: in charge +1 and 0, Ga149. Such a charge's energies aren't those of one bond. In HSE06's charge +2 the passivant has left the defect's own atoms, and bonds to O154. With the passivant: In HSE06's charge +2 every held start rebonded, so that the defect left the site at which it was made, or spread into the glass. A level to a charge that stayed includes that rearrangement, which needn't be undone when the carrier returns.", "HSE06": 2.24, "HISS": 2.28, "r²SCAN": 2.68}, {"member": "a dangling bond on Ga, backed by three N, at H156, 0.6 Å into the GaN from interface 1, the Ga face, (0001), of GaN under SiO₂", "note": "At mid-gap HSE06 has the charge +1 when bare, and 0 with the passivant. The stack was built round an H atom at this site, so a larger passivant may have less room than one that was there as the insulator grew. In HSE06 the passivant isn't only a cap, as it also bonds to other atoms: in charge +2, N122; in charge +1, Ga136. Such a charge's energies aren't those of one bond. In HSE06's charge 0 the passivant has left the defect's own atoms, and bonds to Ga136 and Ga137. In HSE06's charge −1 the passivant has left the defect's own atoms, and bonds to Ga136 and Ga137. In HSE06's charge −2 the passivant has left the defect's own atoms, and bonds to Ga136. With the passivant: In HSE06's charge 0, −1 and −2 every held start rebonded, so that the defect left the site at which it was made, or spread into the glass. A level to a charge that stayed includes that rearrangement, which needn't be undone when the carrier returns.", "HSE06": 2.43, "HISS": 2.5, "r²SCAN": 2.86}, {"member": "a dangling bond on N, backed by three Ga, at H174, 1.0 Å into the GaN from interface 2, the N face, (000-1), of GaN under SiO₂", "note": "The stack was built round an H atom at this site, so a larger passivant may have less room than one that was there as the insulator grew. In HSE06's charge −1 the passivant has left the defect's own atoms, and bonds to Ga29. In HSE06's charge −2 the passivant has left the defect's own atoms, and bonds to Ga29, Ga161 and Si192. With the passivant: In HSE06's charge −1 and −2 every held start rebonded, so that the defect left the site at which it was made, or spread into the glass. A level to a charge that stayed includes that rearrangement, which needn't be undone when the carrier returns. With the passivant: In r²SCAN charge +1 lies 0.48 eV lower, by its relaxation alone, once the defect has moved to a site nearby, which isn't counted here. With the passivant: In HSE06 these atoms have left their sites in the clean stack, by up to 2.0 Å: in charge +2, O164. The energies and levels of such a charge include that rearrangement. With the passivant: In HSE06's charge +2 the stack's own anions have bonded to each other (N6–O164), which takes two holes. A level that makes such a bond may be the stack's own, and the search reaches it beside only some defects. ", "HSE06": 0.67, "HISS": 0.71, "r²SCAN": 0.74}], "agreement": {"margin": 0.05, "all methods": {"on_each_member's_sign": {"agree": 3, "disagree": 0}, "on_each_pair's_order": {"agree": 3, "disagree": 0}}, "HISS against HSE06": {"on_each_member's_sign": {"agree": 3, "disagree": 0}, "on_each_pair's_order": {"agree": 3, "disagree": 0}, "mean_difference": 0.05, "mean_absolute_difference_as_percent_of_the_mean_size": 2.8, "mean_absolute_difference_in_changes_between_members_as_percent_of_their_mean_size": 1.7}, "r²SCAN against HSE06": {"on_each_member's_sign": {"agree": 3, "disagree": 0}, "on_each_pair's_order": {"agree": 3, "disagree": 0}, "mean_difference": 0.313, "mean_absolute_difference_as_percent_of_the_mean_size": 17.6, "mean_absolute_difference_in_changes_between_members_as_percent_of_their_mean_size": 21.0}}}, {"quantity": "the energy that passivation takes up, in eV, with atoms exchanged with their elements and the Fermi level at mid-gap in GaN", "methods_and_checks": ["Plane-wave PAW DFT, with waves that fade out about a cutoff of 510 eV and end at 561, the one k-point (¼, ¼, ¼) and 0.01 eV of Gaussian smearing. The meta-GGA r²SCAN and the screened hybrid HSE06 each relaxed all the atoms, at a fixed lattice. The learned potential PET-MAD proposed the forms. Each defect is in its lowest held charge, and a group such as OH is whole unless a note says otherwise. A layer's band edges are calculated apart, in the same functional on a k-mesh, and lined up by the potential at its inner atoms. They are the bulk material's, and lack a thin layer's confinement, though a monolayer's are those of the lone sheet. A crystal's have r²SCAN's shift from spin–orbit coupling, which nothing else has, and a glass's lie in the tails of its bands. Against 10 measured activation energies of H₂'s reaction with dangling bonds and of the H's loss, with zero-point terms, HSE06 was 0.35 eV off on average (16% of their size). That missed our marks, but beat predicting no change between like cases. The others' mean misses were: HISS 0.36 eV (17%), r²SCAN 0.39 eV (18%). At the Si and Ge of a channel, its barriers counted from H₂ in the gas were on average 0.33 eV too low (21%), and its energies to free an H atom 0.48 eV too high (18%). Some of the measured barriers count from H₂ dissolved in the oxide, which could move that first error by 0.1 eV (6%) either way. Those are all in Si, SiGe, SiC or SiO₂, and no other material's, passivant's or step's energy was checked. r²SCAN's anharmonic X–H stretches were on average 2.6% from 12 measured ones, some of them on free surfaces. That failed our check, as it did no better between like cases than predicting no change. Against 10 measured levels of dangling bonds at Si and SiC under SiO₂, HSE06 was 0.58 eV off on average (28% of the gap). That failed our check, as it did no better between like cases than predicting no change. On Si its +1/0 levels were on average 0.31 eV too low (28%), and its 0/−1 levels 0.13 eV too high (12%). On SiC those of a C adatom over a second-layer C, which may not be the measured centre, were 2.01 eV too high (62%). On the hollow site, which was tried afterwards, its +1/0 level was 0.43 eV too low (13%), and its 0/−1 level 0.92 eV too high (28%). Against 46 measured levels of main-group defects in bulk crystals, placed in the middle of such stacks' channels, HSE06 gave a value for 43, and was 0.13 eV off on average (7% of the gap). That missed our marks, but beat predicting no change between like cases. Against 24 measured levels of transition metals placed likewise, HSE06 was 0.18 eV off on average (13% of the gap). That passed our check. Against 9 measured levels in insulators, which are less surely assigned, HSE06 gave a value for 7, and was 0.54 eV off on average (8% of the insulator's calculated gap), mostly too low. That missed our marks, but beat predicting no change between like cases. Against 36 measured valence offsets at insulators, HSE06 was 0.73 eV off on average (36% of their size), mostly too low. That missed our marks, but beat predicting no change between like cases. HSE06's isotropic hyperfine couplings were a median of 22% from 9 measured ones. That missed our marks, but beat predicting no change between like cases. For SiO₂ on the polar faces of GaN, the HSE06 barrier for holes from GaN into amorphous SiO₂, at its (0001) face, is 1.16 eV (53%) under the median of 4 laboratories' measurements, which span 1.4 eV. For SiO₂ on the polar faces of GaN, the HSE06 barrier for holes from GaN into amorphous SiO₂, at its (000-1) face, is 1.60 eV (60%) under the median of 2 laboratories' measurements, which span 1.1 eV. For SiO₂ on the polar faces of GaN, the HSE06 barrier for electrons from GaN into amorphous SiO₂, at its (0001) face, is 0.31 eV (11%) over one laboratory's measurement. For SiO₂ on the polar faces of GaN, the HSE06 barrier for electrons from GaN into amorphous SiO₂, at its (000-1) face, is 1.10 eV (52%) over one laboratory's measurement."], "members": [{"member": "a dangling bond on Ga, backed by three N, at H155, 0.7 Å into the GaN from interface 1, the Ga face, (0001), of GaN under SiO₂", "note": "At mid-gap HSE06 has the charge +1 when bare, and 0 with the passivant. The stack was built round an H atom at this site, so a larger passivant may have less room than one that was there as the insulator grew. In HSE06 the passivant isn't only a cap, as it also bonds to other atoms: in charge +1 and 0, Ga149. Such a charge's energies aren't those of one bond. In HSE06's charge +2 the passivant has left the defect's own atoms, and bonds to O154. With the passivant: In HSE06's charge +2 every held start rebonded, so that the defect left the site at which it was made, or spread into the glass. A level to a charge that stayed includes that rearrangement, which needn't be undone when the carrier returns.", "HSE06": -0.93, "HISS": -1.07, "r²SCAN": -1.38}, {"member": "a dangling bond on Ga, backed by three N, at H156, 0.6 Å into the GaN from interface 1, the Ga face, (0001), of GaN under SiO₂", "note": "At mid-gap HSE06 has the charge +1 when bare, and 0 with the passivant. The stack was built round an H atom at this site, so a larger passivant may have less room than one that was there as the insulator grew. In HSE06 the passivant isn't only a cap, as it also bonds to other atoms: in charge +2, N122; in charge +1, Ga136. Such a charge's energies aren't those of one bond. In HSE06's charge 0 the passivant has left the defect's own atoms, and bonds to Ga136 and Ga137. In HSE06's charge −1 the passivant has left the defect's own atoms, and bonds to Ga136 and Ga137. In HSE06's charge −2 the passivant has left the defect's own atoms, and bonds to Ga136. With the passivant: In HSE06's charge 0, −1 and −2 every held start rebonded, so that the defect left the site at which it was made, or spread into the glass. A level to a charge that stayed includes that rearrangement, which needn't be undone when the carrier returns.", "HSE06": -1.12, "HISS": -1.29, "r²SCAN": -1.56}, {"member": "a dangling bond on N, backed by three Ga, at H174, 1.0 Å into the GaN from interface 2, the N face, (000-1), of GaN under SiO₂", "note": "The stack was built round an H atom at this site, so a larger passivant may have less room than one that was there as the insulator grew. In HSE06's charge −1 the passivant has left the defect's own atoms, and bonds to Ga29. In HSE06's charge −2 the passivant has left the defect's own atoms, and bonds to Ga29, Ga161 and Si192. With the passivant: In HSE06's charge −1 and −2 every held start rebonded, so that the defect left the site at which it was made, or spread into the glass. A level to a charge that stayed includes that rearrangement, which needn't be undone when the carrier returns. With the passivant: In r²SCAN charge +1 lies 0.48 eV lower, by its relaxation alone, once the defect has moved to a site nearby, which isn't counted here. With the passivant: In HSE06 these atoms have left their sites in the clean stack, by up to 2.0 Å: in charge +2, O164. The energies and levels of such a charge include that rearrangement. With the passivant: In HSE06's charge +2 the stack's own anions have bonded to each other (N6–O164), which takes two holes. A level that makes such a bond may be the stack's own, and the search reaches it beside only some defects. ", "HSE06": 0.64, "HISS": 0.5, "r²SCAN": 0.55}], "agreement": {"margin": 0.05, "all methods": {"on_each_member's_sign": {"agree": 3, "disagree": 0}, "on_each_pair's_order": {"agree": 3, "disagree": 0}}, "HISS against HSE06": {"on_each_member's_sign": {"agree": 3, "disagree": 0}, "on_each_pair's_order": {"agree": 3, "disagree": 0}, "mean_difference": -0.15, "mean_absolute_difference_as_percent_of_the_mean_size": 16.7, "mean_absolute_difference_in_changes_between_members_as_percent_of_their_mean_size": 1.7}, "r²SCAN against HSE06": {"on_each_member's_sign": {"agree": 3, "disagree": 0}, "on_each_pair's_order": {"agree": 3, "disagree": 0}, "mean_difference": -0.327, "mean_absolute_difference_as_percent_of_the_mean_size": 36.4, "mean_absolute_difference_in_changes_between_members_as_percent_of_their_mean_size": 20.5}}}, {"quantity": "the level +2/+1 with the passivant, in eV over the valence edge of GaN", "methods_and_checks": ["Plane-wave PAW DFT, with waves that fade out about a cutoff of 510 eV and end at 561, the one k-point (¼, ¼, ¼) and 0.01 eV of Gaussian smearing. The meta-GGA r²SCAN and the screened hybrid HSE06 each relaxed all the atoms, at a fixed lattice. The learned potential PET-MAD proposed the forms. Each defect is in its lowest held charge, and a group such as OH is whole unless a note says otherwise. A layer's band edges are calculated apart, in the same functional on a k-mesh, and lined up by the potential at its inner atoms. They are the bulk material's, and lack a thin layer's confinement, though a monolayer's are those of the lone sheet. A crystal's have r²SCAN's shift from spin–orbit coupling, which nothing else has, and a glass's lie in the tails of its bands. Against 10 measured activation energies of H₂'s reaction with dangling bonds and of the H's loss, with zero-point terms, HSE06 was 0.35 eV off on average (16% of their size). That missed our marks, but beat predicting no change between like cases. The others' mean misses were: HISS 0.36 eV (17%), r²SCAN 0.39 eV (18%). At the Si and Ge of a channel, its barriers counted from H₂ in the gas were on average 0.33 eV too low (21%), and its energies to free an H atom 0.48 eV too high (18%). Some of the measured barriers count from H₂ dissolved in the oxide, which could move that first error by 0.1 eV (6%) either way. Those are all in Si, SiGe, SiC or SiO₂, and no other material's, passivant's or step's energy was checked. r²SCAN's anharmonic X–H stretches were on average 2.6% from 12 measured ones, some of them on free surfaces. That failed our check, as it did no better between like cases than predicting no change. Against 10 measured levels of dangling bonds at Si and SiC under SiO₂, HSE06 was 0.58 eV off on average (28% of the gap). That failed our check, as it did no better between like cases than predicting no change. On Si its +1/0 levels were on average 0.31 eV too low (28%), and its 0/−1 levels 0.13 eV too high (12%). On SiC those of a C adatom over a second-layer C, which may not be the measured centre, were 2.01 eV too high (62%). On the hollow site, which was tried afterwards, its +1/0 level was 0.43 eV too low (13%), and its 0/−1 level 0.92 eV too high (28%). Against 46 measured levels of main-group defects in bulk crystals, placed in the middle of such stacks' channels, HSE06 gave a value for 43, and was 0.13 eV off on average (7% of the gap). That missed our marks, but beat predicting no change between like cases. Against 24 measured levels of transition metals placed likewise, HSE06 was 0.18 eV off on average (13% of the gap). That passed our check. Against 9 measured levels in insulators, which are less surely assigned, HSE06 gave a value for 7, and was 0.54 eV off on average (8% of the insulator's calculated gap), mostly too low. That missed our marks, but beat predicting no change between like cases. Against 36 measured valence offsets at insulators, HSE06 was 0.73 eV off on average (36% of their size), mostly too low. That missed our marks, but beat predicting no change between like cases. HSE06's isotropic hyperfine couplings were a median of 22% from 9 measured ones. That missed our marks, but beat predicting no change between like cases. For SiO₂ on the polar faces of GaN, the HSE06 barrier for holes from GaN into amorphous SiO₂, at its (0001) face, is 1.16 eV (53%) under the median of 4 laboratories' measurements, which span 1.4 eV. For SiO₂ on the polar faces of GaN, the HSE06 barrier for holes from GaN into amorphous SiO₂, at its (000-1) face, is 1.60 eV (60%) under the median of 2 laboratories' measurements, which span 1.1 eV. For SiO₂ on the polar faces of GaN, the HSE06 barrier for electrons from GaN into amorphous SiO₂, at its (0001) face, is 0.31 eV (11%) over one laboratory's measurement. For SiO₂ on the polar faces of GaN, the HSE06 barrier for electrons from GaN into amorphous SiO₂, at its (000-1) face, is 1.10 eV (52%) over one laboratory's measurement."], "members": [{"member": "a dangling bond on Ga, backed by three N, at H155, 0.7 Å into the GaN from interface 1, the Ga face, (0001), of GaN under SiO₂", "note": "In HSE06 these two charges are never the lowest together. The stack was built round an H atom at this site, so a larger passivant may have less room than one that was there as the insulator grew. In HSE06 the passivant isn't only a cap, as it also bonds to other atoms: in charge +1 and 0, Ga149. Such a charge's energies aren't those of one bond. In HSE06's charge +2 the passivant has left the defect's own atoms, and bonds to O154. With the passivant: In HSE06's charge +2 every held start rebonded, so that the defect left the site at which it was made, or spread into the glass. A level to a charge that stayed includes that rearrangement, which needn't be undone when the carrier returns.", "HSE06": 0.28, "HISS": 0.71, "TASK": -0.63, "r²SCAN": -0.49}, {"member": "a dangling bond on Ga, backed by three N, at H156, 0.6 Å into the GaN from interface 1, the Ga face, (0001), of GaN under SiO₂", "note": "In HSE06 these two charges are never the lowest together. The stack was built round an H atom at this site, so a larger passivant may have less room than one that was there as the insulator grew. In HSE06 the passivant isn't only a cap, as it also bonds to other atoms: in charge +2, N122; in charge +1, Ga136. Such a charge's energies aren't those of one bond. In HSE06's charge 0 the passivant has left the defect's own atoms, and bonds to Ga136 and Ga137. In HSE06's charge −1 the passivant has left the defect's own atoms, and bonds to Ga136 and Ga137. In HSE06's charge −2 the passivant has left the defect's own atoms, and bonds to Ga136. With the passivant: In HSE06's charge 0, −1 and −2 every held start rebonded, so that the defect left the site at which it was made, or spread into the glass. A level to a charge that stayed includes that rearrangement, which needn't be undone when the carrier returns.", "HSE06": -0.02, "HISS": 0.13, "TASK": -0.88, "r²SCAN": -0.74}], "agreement": {"margin": 0.05, "HISS against HSE06": {"on_each_member's_sign": {"agree": 1, "disagree": 0, "too_close_to_tell": 1}, "on_each_pair's_order": {"agree": 1, "disagree": 0}, "mean_difference": 0.29, "mean_absolute_difference_as_percent_of_the_mean_size": 193.3, "mean_absolute_difference_in_changes_between_members_as_percent_of_their_mean_size": 93.3}, "TASK against HSE06": {"on_each_member's_sign": {"agree": 0, "disagree": 1, "too_close_to_tell": 1}, "on_each_pair's_order": {"agree": 1, "disagree": 0}, "mean_difference": -0.885, "mean_absolute_difference_as_percent_of_the_mean_size": 590.0, "mean_absolute_difference_in_changes_between_members_as_percent_of_their_mean_size": 16.7}, "r²SCAN against HSE06": {"on_each_member's_sign": {"agree": 0, "disagree": 1, "too_close_to_tell": 1}, "on_each_pair's_order": {"agree": 1, "disagree": 0}, "mean_difference": -0.745, "mean_absolute_difference_as_percent_of_the_mean_size": 496.7, "mean_absolute_difference_in_changes_between_members_as_percent_of_their_mean_size": 16.7}}}, {"quantity": "the level +2/0 with the passivant, in eV over the valence edge of GaN", "methods_and_checks": ["Plane-wave PAW DFT, with waves that fade out about a cutoff of 510 eV and end at 561, the one k-point (¼, ¼, ¼) and 0.01 eV of Gaussian smearing. The meta-GGA r²SCAN and the screened hybrid HSE06 each relaxed all the atoms, at a fixed lattice. The learned potential PET-MAD proposed the forms. Each defect is in its lowest held charge, and a group such as OH is whole unless a note says otherwise. A layer's band edges are calculated apart, in the same functional on a k-mesh, and lined up by the potential at its inner atoms. They are the bulk material's, and lack a thin layer's confinement, though a monolayer's are those of the lone sheet. A crystal's have r²SCAN's shift from spin–orbit coupling, which nothing else has, and a glass's lie in the tails of its bands. Against 10 measured activation energies of H₂'s reaction with dangling bonds and of the H's loss, with zero-point terms, HSE06 was 0.35 eV off on average (16% of their size). That missed our marks, but beat predicting no change between like cases. The others' mean misses were: HISS 0.36 eV (17%), r²SCAN 0.39 eV (18%). At the Si and Ge of a channel, its barriers counted from H₂ in the gas were on average 0.33 eV too low (21%), and its energies to free an H atom 0.48 eV too high (18%). Some of the measured barriers count from H₂ dissolved in the oxide, which could move that first error by 0.1 eV (6%) either way. Those are all in Si, SiGe, SiC or SiO₂, and no other material's, passivant's or step's energy was checked. r²SCAN's anharmonic X–H stretches were on average 2.6% from 12 measured ones, some of them on free surfaces. That failed our check, as it did no better between like cases than predicting no change. Against 10 measured levels of dangling bonds at Si and SiC under SiO₂, HSE06 was 0.58 eV off on average (28% of the gap). That failed our check, as it did no better between like cases than predicting no change. On Si its +1/0 levels were on average 0.31 eV too low (28%), and its 0/−1 levels 0.13 eV too high (12%). On SiC those of a C adatom over a second-layer C, which may not be the measured centre, were 2.01 eV too high (62%). On the hollow site, which was tried afterwards, its +1/0 level was 0.43 eV too low (13%), and its 0/−1 level 0.92 eV too high (28%). Against 46 measured levels of main-group defects in bulk crystals, placed in the middle of such stacks' channels, HSE06 gave a value for 43, and was 0.13 eV off on average (7% of the gap). That missed our marks, but beat predicting no change between like cases. Against 24 measured levels of transition metals placed likewise, HSE06 was 0.18 eV off on average (13% of the gap). That passed our check. Against 9 measured levels in insulators, which are less surely assigned, HSE06 gave a value for 7, and was 0.54 eV off on average (8% of the insulator's calculated gap), mostly too low. That missed our marks, but beat predicting no change between like cases. Against 36 measured valence offsets at insulators, HSE06 was 0.73 eV off on average (36% of their size), mostly too low. That missed our marks, but beat predicting no change between like cases. HSE06's isotropic hyperfine couplings were a median of 22% from 9 measured ones. That missed our marks, but beat predicting no change between like cases. For SiO₂ on the polar faces of GaN, the HSE06 barrier for holes from GaN into amorphous SiO₂, at its (0001) face, is 1.16 eV (53%) under the median of 4 laboratories' measurements, which span 1.4 eV. For SiO₂ on the polar faces of GaN, the HSE06 barrier for holes from GaN into amorphous SiO₂, at its (000-1) face, is 1.60 eV (60%) under the median of 2 laboratories' measurements, which span 1.1 eV. For SiO₂ on the polar faces of GaN, the HSE06 barrier for electrons from GaN into amorphous SiO₂, at its (0001) face, is 0.31 eV (11%) over one laboratory's measurement. For SiO₂ on the polar faces of GaN, the HSE06 barrier for electrons from GaN into amorphous SiO₂, at its (000-1) face, is 1.10 eV (52%) over one laboratory's measurement."], "members": [{"member": "a dangling bond on Ga, backed by three N, at H155, 0.7 Å into the GaN from interface 1, the Ga face, (0001), of GaN under SiO₂", "note": "The stack was built round an H atom at this site, so a larger passivant may have less room than one that was there as the insulator grew. In HSE06 the passivant isn't only a cap, as it also bonds to other atoms: in charge +1 and 0, Ga149. Such a charge's energies aren't those of one bond. In HSE06's charge +2 the passivant has left the defect's own atoms, and bonds to O154. With the passivant: In HSE06's charge +2 every held start rebonded, so that the defect left the site at which it was made, or spread into the glass. A level to a charge that stayed includes that rearrangement, which needn't be undone when the carrier returns.", "HSE06": 0.19, "HISS": 0.52, "TASK": -0.61, "r²SCAN": -0.4}, {"member": "a dangling bond on Ga, backed by three N, at H156, 0.6 Å into the GaN from interface 1, the Ga face, (0001), of GaN under SiO₂", "note": "The stack was built round an H atom at this site, so a larger passivant may have less room than one that was there as the insulator grew. In HSE06 the passivant isn't only a cap, as it also bonds to other atoms: in charge +2, N122; in charge +1, Ga136. Such a charge's energies aren't those of one bond. In HSE06's charge 0 the passivant has left the defect's own atoms, and bonds to Ga136 and Ga137. In HSE06's charge −1 the passivant has left the defect's own atoms, and bonds to Ga136 and Ga137. In HSE06's charge −2 the passivant has left the defect's own atoms, and bonds to Ga136. With the passivant: In HSE06's charge 0, −1 and −2 every held start rebonded, so that the defect left the site at which it was made, or spread into the glass. A level to a charge that stayed includes that rearrangement, which needn't be undone when the carrier returns.", "HSE06": -0.05, "HISS": 0.26, "TASK": -0.81, "r²SCAN": -0.63}], "agreement": {"margin": 0.05, "HISS against HSE06": {"on_each_member's_sign": {"agree": 1, "disagree": 0, "too_close_to_tell": 1}, "on_each_pair's_order": {"agree": 1, "disagree": 0}, "mean_difference": 0.32, "mean_absolute_difference_as_percent_of_the_mean_size": 266.7, "mean_absolute_difference_in_changes_between_members_as_percent_of_their_mean_size": 8.3}, "TASK against HSE06": {"on_each_member's_sign": {"agree": 0, "disagree": 1, "too_close_to_tell": 1}, "on_each_pair's_order": {"agree": 1, "disagree": 0}, "mean_difference": -0.78, "mean_absolute_difference_as_percent_of_the_mean_size": 650.0, "mean_absolute_difference_in_changes_between_members_as_percent_of_their_mean_size": 16.7}, "r²SCAN against HSE06": {"on_each_member's_sign": {"agree": 0, "disagree": 1, "too_close_to_tell": 1}, "on_each_pair's_order": {"agree": 1, "disagree": 0}, "mean_difference": -0.585, "mean_absolute_difference_as_percent_of_the_mean_size": 487.5, "mean_absolute_difference_in_changes_between_members_as_percent_of_their_mean_size": 4.2}}}, {"quantity": "the level +1/0 with the passivant, in eV over the valence edge of GaN", "methods_and_checks": ["Plane-wave PAW DFT, with waves that fade out about a cutoff of 510 eV and end at 561, the one k-point (¼, ¼, ¼) and 0.01 eV of Gaussian smearing. The meta-GGA r²SCAN and the screened hybrid HSE06 each relaxed all the atoms, at a fixed lattice. The learned potential PET-MAD proposed the forms. Each defect is in its lowest held charge, and a group such as OH is whole unless a note says otherwise. A layer's band edges are calculated apart, in the same functional on a k-mesh, and lined up by the potential at its inner atoms. They are the bulk material's, and lack a thin layer's confinement, though a monolayer's are those of the lone sheet. A crystal's have r²SCAN's shift from spin–orbit coupling, which nothing else has, and a glass's lie in the tails of its bands. Against 10 measured activation energies of H₂'s reaction with dangling bonds and of the H's loss, with zero-point terms, HSE06 was 0.35 eV off on average (16% of their size). That missed our marks, but beat predicting no change between like cases. The others' mean misses were: HISS 0.36 eV (17%), r²SCAN 0.39 eV (18%). At the Si and Ge of a channel, its barriers counted from H₂ in the gas were on average 0.33 eV too low (21%), and its energies to free an H atom 0.48 eV too high (18%). Some of the measured barriers count from H₂ dissolved in the oxide, which could move that first error by 0.1 eV (6%) either way. Those are all in Si, SiGe, SiC or SiO₂, and no other material's, passivant's or step's energy was checked. r²SCAN's anharmonic X–H stretches were on average 2.6% from 12 measured ones, some of them on free surfaces. That failed our check, as it did no better between like cases than predicting no change. Against 10 measured levels of dangling bonds at Si and SiC under SiO₂, HSE06 was 0.58 eV off on average (28% of the gap). That failed our check, as it did no better between like cases than predicting no change. On Si its +1/0 levels were on average 0.31 eV too low (28%), and its 0/−1 levels 0.13 eV too high (12%). On SiC those of a C adatom over a second-layer C, which may not be the measured centre, were 2.01 eV too high (62%). On the hollow site, which was tried afterwards, its +1/0 level was 0.43 eV too low (13%), and its 0/−1 level 0.92 eV too high (28%). Against 46 measured levels of main-group defects in bulk crystals, placed in the middle of such stacks' channels, HSE06 gave a value for 43, and was 0.13 eV off on average (7% of the gap). That missed our marks, but beat predicting no change between like cases. Against 24 measured levels of transition metals placed likewise, HSE06 was 0.18 eV off on average (13% of the gap). That passed our check. Against 9 measured levels in insulators, which are less surely assigned, HSE06 gave a value for 7, and was 0.54 eV off on average (8% of the insulator's calculated gap), mostly too low. That missed our marks, but beat predicting no change between like cases. Against 36 measured valence offsets at insulators, HSE06 was 0.73 eV off on average (36% of their size), mostly too low. That missed our marks, but beat predicting no change between like cases. HSE06's isotropic hyperfine couplings were a median of 22% from 9 measured ones. That missed our marks, but beat predicting no change between like cases. For SiO₂ on the polar faces of GaN, the HSE06 barrier for holes from GaN into amorphous SiO₂, at its (0001) face, is 1.16 eV (53%) under the median of 4 laboratories' measurements, which span 1.4 eV. For SiO₂ on the polar faces of GaN, the HSE06 barrier for holes from GaN into amorphous SiO₂, at its (000-1) face, is 1.60 eV (60%) under the median of 2 laboratories' measurements, which span 1.1 eV. For SiO₂ on the polar faces of GaN, the HSE06 barrier for electrons from GaN into amorphous SiO₂, at its (0001) face, is 0.31 eV (11%) over one laboratory's measurement. For SiO₂ on the polar faces of GaN, the HSE06 barrier for electrons from GaN into amorphous SiO₂, at its (000-1) face, is 1.10 eV (52%) over one laboratory's measurement."], "members": [{"member": "a dangling bond on Ga, backed by three N, at H155, 0.7 Å into the GaN from interface 1, the Ga face, (0001), of GaN under SiO₂", "note": "In HSE06 these two charges are never the lowest together. The stack was built round an H atom at this site, so a larger passivant may have less room than one that was there as the insulator grew. In HSE06 the passivant isn't only a cap, as it also bonds to other atoms: in charge +1 and 0, Ga149. Such a charge's energies aren't those of one bond. In HSE06's charge +2 the passivant has left the defect's own atoms, and bonds to O154. With the passivant: In HSE06's charge +2 every held start rebonded, so that the defect left the site at which it was made, or spread into the glass. A level to a charge that stayed includes that rearrangement, which needn't be undone when the carrier returns.", "HSE06": 0.09, "HISS": 0.33, "TASK": -0.6, "r²SCAN": -0.31}, {"member": "a dangling bond on Ga, backed by three N, at H156, 0.6 Å into the GaN from interface 1, the Ga face, (0001), of GaN under SiO₂", "note": "In HSE06 these two charges are never the lowest together. The stack was built round an H atom at this site, so a larger passivant may have less room than one that was there as the insulator grew. In HSE06 the passivant isn't only a cap, as it also bonds to other atoms: in charge +2, N122; in charge +1, Ga136. Such a charge's energies aren't those of one bond. In HSE06's charge 0 the passivant has left the defect's own atoms, and bonds to Ga136 and Ga137. In HSE06's charge −1 the passivant has left the defect's own atoms, and bonds to Ga136 and Ga137. In HSE06's charge −2 the passivant has left the defect's own atoms, and bonds to Ga136. With the passivant: In HSE06's charge 0, −1 and −2 every held start rebonded, so that the defect left the site at which it was made, or spread into the glass. A level to a charge that stayed includes that rearrangement, which needn't be undone when the carrier returns.", "HSE06": -0.07, "HISS": 0.39, "TASK": -0.74, "r²SCAN": -0.51}], "agreement": {"margin": 0.05, "HISS against HSE06": {"on_each_member's_sign": {"agree": 1, "disagree": 1}, "on_each_pair's_order": {"agree": 0, "disagree": 1}, "mean_difference": 0.35, "mean_absolute_difference_as_percent_of_the_mean_size": 437.5, "mean_absolute_difference_in_changes_between_members_as_percent_of_their_mean_size": 137.5}, "TASK against HSE06": {"on_each_member's_sign": {"agree": 1, "disagree": 1}, "on_each_pair's_order": {"agree": 1, "disagree": 0}, "mean_difference": -0.68, "mean_absolute_difference_as_percent_of_the_mean_size": 850.0, "mean_absolute_difference_in_changes_between_members_as_percent_of_their_mean_size": 12.5}, "r²SCAN against HSE06": {"on_each_member's_sign": {"agree": 1, "disagree": 1}, "on_each_pair's_order": {"agree": 1, "disagree": 0}, "mean_difference": -0.42, "mean_absolute_difference_as_percent_of_the_mean_size": 525.0, "mean_absolute_difference_in_changes_between_members_as_percent_of_their_mean_size": 25.0}}}, {"quantity": "the level 0/−1 with the passivant, in eV over the valence edge of GaN", "methods_and_checks": ["Plane-wave PAW DFT, with waves that fade out about a cutoff of 510 eV and end at 561, the one k-point (¼, ¼, ¼) and 0.01 eV of Gaussian smearing. The meta-GGA r²SCAN and the screened hybrid HSE06 each relaxed all the atoms, at a fixed lattice. The learned potential PET-MAD proposed the forms. Each defect is in its lowest held charge, and a group such as OH is whole unless a note says otherwise. A layer's band edges are calculated apart, in the same functional on a k-mesh, and lined up by the potential at its inner atoms. They are the bulk material's, and lack a thin layer's confinement, though a monolayer's are those of the lone sheet. A crystal's have r²SCAN's shift from spin–orbit coupling, which nothing else has, and a glass's lie in the tails of its bands. Against 10 measured activation energies of H₂'s reaction with dangling bonds and of the H's loss, with zero-point terms, HSE06 was 0.35 eV off on average (16% of their size). That missed our marks, but beat predicting no change between like cases. The others' mean misses were: HISS 0.36 eV (17%), r²SCAN 0.39 eV (18%). At the Si and Ge of a channel, its barriers counted from H₂ in the gas were on average 0.33 eV too low (21%), and its energies to free an H atom 0.48 eV too high (18%). Some of the measured barriers count from H₂ dissolved in the oxide, which could move that first error by 0.1 eV (6%) either way. Those are all in Si, SiGe, SiC or SiO₂, and no other material's, passivant's or step's energy was checked. r²SCAN's anharmonic X–H stretches were on average 2.6% from 12 measured ones, some of them on free surfaces. That failed our check, as it did no better between like cases than predicting no change. Against 10 measured levels of dangling bonds at Si and SiC under SiO₂, HSE06 was 0.58 eV off on average (28% of the gap). That failed our check, as it did no better between like cases than predicting no change. On Si its +1/0 levels were on average 0.31 eV too low (28%), and its 0/−1 levels 0.13 eV too high (12%). On SiC those of a C adatom over a second-layer C, which may not be the measured centre, were 2.01 eV too high (62%). On the hollow site, which was tried afterwards, its +1/0 level was 0.43 eV too low (13%), and its 0/−1 level 0.92 eV too high (28%). Against 46 measured levels of main-group defects in bulk crystals, placed in the middle of such stacks' channels, HSE06 gave a value for 43, and was 0.13 eV off on average (7% of the gap). That missed our marks, but beat predicting no change between like cases. Against 24 measured levels of transition metals placed likewise, HSE06 was 0.18 eV off on average (13% of the gap). That passed our check. Against 9 measured levels in insulators, which are less surely assigned, HSE06 gave a value for 7, and was 0.54 eV off on average (8% of the insulator's calculated gap), mostly too low. That missed our marks, but beat predicting no change between like cases. Against 36 measured valence offsets at insulators, HSE06 was 0.73 eV off on average (36% of their size), mostly too low. That missed our marks, but beat predicting no change between like cases. HSE06's isotropic hyperfine couplings were a median of 22% from 9 measured ones. That missed our marks, but beat predicting no change between like cases. For SiO₂ on the polar faces of GaN, the HSE06 barrier for holes from GaN into amorphous SiO₂, at its (0001) face, is 1.16 eV (53%) under the median of 4 laboratories' measurements, which span 1.4 eV. For SiO₂ on the polar faces of GaN, the HSE06 barrier for holes from GaN into amorphous SiO₂, at its (000-1) face, is 1.60 eV (60%) under the median of 2 laboratories' measurements, which span 1.1 eV. For SiO₂ on the polar faces of GaN, the HSE06 barrier for electrons from GaN into amorphous SiO₂, at its (0001) face, is 0.31 eV (11%) over one laboratory's measurement. For SiO₂ on the polar faces of GaN, the HSE06 barrier for electrons from GaN into amorphous SiO₂, at its (000-1) face, is 1.10 eV (52%) over one laboratory's measurement."], "members": [{"member": "a dangling bond on Ga, backed by three N, at H156, 0.6 Å into the GaN from interface 1, the Ga face, (0001), of GaN under SiO₂", "note": "The stack was built round an H atom at this site, so a larger passivant may have less room than one that was there as the insulator grew. In HSE06 the passivant isn't only a cap, as it also bonds to other atoms: in charge +2, N122; in charge +1, Ga136. Such a charge's energies aren't those of one bond. In HSE06's charge 0 the passivant has left the defect's own atoms, and bonds to Ga136 and Ga137. In HSE06's charge −1 the passivant has left the defect's own atoms, and bonds to Ga136 and Ga137. In HSE06's charge −2 the passivant has left the defect's own atoms, and bonds to Ga136. With the passivant: In HSE06's charge 0, −1 and −2 every held start rebonded, so that the defect left the site at which it was made, or spread into the glass. A level to a charge that stayed includes that rearrangement, which needn't be undone when the carrier returns.", "HSE06": 3.53, "HISS": 4.05, "TASK": 2.91, "r²SCAN": 2.82}, {"member": "a dangling bond on N, backed by three Ga, at H174, 1.0 Å into the GaN from interface 2, the N face, (000-1), of GaN under SiO₂", "note": "In HSE06 these two charges are never the lowest together. The stack was built round an H atom at this site, so a larger passivant may have less room than one that was there as the insulator grew. In HSE06's charge −1 the passivant has left the defect's own atoms, and bonds to Ga29. In HSE06's charge −2 the passivant has left the defect's own atoms, and bonds to Ga29, Ga161 and Si192. With the passivant: In HSE06's charge −1 and −2 every held start rebonded, so that the defect left the site at which it was made, or spread into the glass. A level to a charge that stayed includes that rearrangement, which needn't be undone when the carrier returns. With the passivant: In r²SCAN charge +1 lies 0.48 eV lower, by its relaxation alone, once the defect has moved to a site nearby, which isn't counted here. With the passivant: In HSE06 these atoms have left their sites in the clean stack, by up to 2.0 Å: in charge +2, O164. The energies and levels of such a charge include that rearrangement. With the passivant: In HSE06's charge +2 the stack's own anions have bonded to each other (N6–O164), which takes two holes. A level that makes such a bond may be the stack's own, and the search reaches it beside only some defects. ", "HSE06": 3.12, "HISS": 3.52, "TASK": 2.75, "r²SCAN": 2.37}], "agreement": {"margin": 0.05, "HISS against HSE06": {"on_each_member's_sign": {"agree": 2, "disagree": 0}, "on_each_pair's_order": {"agree": 1, "disagree": 0}, "mean_difference": 0.46, "mean_absolute_difference_as_percent_of_the_mean_size": 13.8, "mean_absolute_difference_in_changes_between_members_as_percent_of_their_mean_size": 29.3}, "TASK against HSE06": {"on_each_member's_sign": {"agree": 2, "disagree": 0}, "on_each_pair's_order": {"agree": 1, "disagree": 0}, "mean_difference": -0.495, "mean_absolute_difference_as_percent_of_the_mean_size": 14.9, "mean_absolute_difference_in_changes_between_members_as_percent_of_their_mean_size": 61.0}, "r²SCAN against HSE06": {"on_each_member's_sign": {"agree": 2, "disagree": 0}, "on_each_pair's_order": {"agree": 1, "disagree": 0}, "mean_difference": -0.73, "mean_absolute_difference_as_percent_of_the_mean_size": 22.0, "mean_absolute_difference_in_changes_between_members_as_percent_of_their_mean_size": 9.8}}}, {"quantity": "the level −1/−2 with the passivant, in eV over the valence edge of GaN", "methods_and_checks": ["Plane-wave PAW DFT, with waves that fade out about a cutoff of 510 eV and end at 561, the one k-point (¼, ¼, ¼) and 0.01 eV of Gaussian smearing. The meta-GGA r²SCAN and the screened hybrid HSE06 each relaxed all the atoms, at a fixed lattice. The learned potential PET-MAD proposed the forms. Each defect is in its lowest held charge, and a group such as OH is whole unless a note says otherwise. A layer's band edges are calculated apart, in the same functional on a k-mesh, and lined up by the potential at its inner atoms. They are the bulk material's, and lack a thin layer's confinement, though a monolayer's are those of the lone sheet. A crystal's have r²SCAN's shift from spin–orbit coupling, which nothing else has, and a glass's lie in the tails of its bands. Against 10 measured activation energies of H₂'s reaction with dangling bonds and of the H's loss, with zero-point terms, HSE06 was 0.35 eV off on average (16% of their size). That missed our marks, but beat predicting no change between like cases. The others' mean misses were: HISS 0.36 eV (17%), r²SCAN 0.39 eV (18%). At the Si and Ge of a channel, its barriers counted from H₂ in the gas were on average 0.33 eV too low (21%), and its energies to free an H atom 0.48 eV too high (18%). Some of the measured barriers count from H₂ dissolved in the oxide, which could move that first error by 0.1 eV (6%) either way. Those are all in Si, SiGe, SiC or SiO₂, and no other material's, passivant's or step's energy was checked. r²SCAN's anharmonic X–H stretches were on average 2.6% from 12 measured ones, some of them on free surfaces. That failed our check, as it did no better between like cases than predicting no change. Against 10 measured levels of dangling bonds at Si and SiC under SiO₂, HSE06 was 0.58 eV off on average (28% of the gap). That failed our check, as it did no better between like cases than predicting no change. On Si its +1/0 levels were on average 0.31 eV too low (28%), and its 0/−1 levels 0.13 eV too high (12%). On SiC those of a C adatom over a second-layer C, which may not be the measured centre, were 2.01 eV too high (62%). On the hollow site, which was tried afterwards, its +1/0 level was 0.43 eV too low (13%), and its 0/−1 level 0.92 eV too high (28%). Against 46 measured levels of main-group defects in bulk crystals, placed in the middle of such stacks' channels, HSE06 gave a value for 43, and was 0.13 eV off on average (7% of the gap). That missed our marks, but beat predicting no change between like cases. Against 24 measured levels of transition metals placed likewise, HSE06 was 0.18 eV off on average (13% of the gap). That passed our check. Against 9 measured levels in insulators, which are less surely assigned, HSE06 gave a value for 7, and was 0.54 eV off on average (8% of the insulator's calculated gap), mostly too low. That missed our marks, but beat predicting no change between like cases. Against 36 measured valence offsets at insulators, HSE06 was 0.73 eV off on average (36% of their size), mostly too low. That missed our marks, but beat predicting no change between like cases. HSE06's isotropic hyperfine couplings were a median of 22% from 9 measured ones. That missed our marks, but beat predicting no change between like cases. For SiO₂ on the polar faces of GaN, the HSE06 barrier for holes from GaN into amorphous SiO₂, at its (0001) face, is 1.16 eV (53%) under the median of 4 laboratories' measurements, which span 1.4 eV. For SiO₂ on the polar faces of GaN, the HSE06 barrier for holes from GaN into amorphous SiO₂, at its (000-1) face, is 1.60 eV (60%) under the median of 2 laboratories' measurements, which span 1.1 eV. For SiO₂ on the polar faces of GaN, the HSE06 barrier for electrons from GaN into amorphous SiO₂, at its (0001) face, is 0.31 eV (11%) over one laboratory's measurement. For SiO₂ on the polar faces of GaN, the HSE06 barrier for electrons from GaN into amorphous SiO₂, at its (000-1) face, is 1.10 eV (52%) over one laboratory's measurement."], "members": [{"member": "a dangling bond on Ga, backed by three N, at H156, 0.6 Å into the GaN from interface 1, the Ga face, (0001), of GaN under SiO₂", "note": "The stack was built round an H atom at this site, so a larger passivant may have less room than one that was there as the insulator grew. In HSE06 the passivant isn't only a cap, as it also bonds to other atoms: in charge +2, N122; in charge +1, Ga136. Such a charge's energies aren't those of one bond. In HSE06's charge 0 the passivant has left the defect's own atoms, and bonds to Ga136 and Ga137. In HSE06's charge −1 the passivant has left the defect's own atoms, and bonds to Ga136 and Ga137. In HSE06's charge −2 the passivant has left the defect's own atoms, and bonds to Ga136. With the passivant: In HSE06's charge 0, −1 and −2 every held start rebonded, so that the defect left the site at which it was made, or spread into the glass. A level to a charge that stayed includes that rearrangement, which needn't be undone when the carrier returns.", "HSE06": 4.23, "HISS": 4.89, "TASK": 3.91, "r²SCAN": 3.48}, {"member": "a dangling bond on N, backed by three Ga, at H174, 1.0 Å into the GaN from interface 2, the N face, (000-1), of GaN under SiO₂", "note": "In HSE06 these two charges are never the lowest together. The stack was built round an H atom at this site, so a larger passivant may have less room than one that was there as the insulator grew. In HSE06's charge −1 the passivant has left the defect's own atoms, and bonds to Ga29. In HSE06's charge −2 the passivant has left the defect's own atoms, and bonds to Ga29, Ga161 and Si192. With the passivant: In HSE06's charge −1 and −2 every held start rebonded, so that the defect left the site at which it was made, or spread into the glass. A level to a charge that stayed includes that rearrangement, which needn't be undone when the carrier returns. With the passivant: In r²SCAN charge +1 lies 0.48 eV lower, by its relaxation alone, once the defect has moved to a site nearby, which isn't counted here. With the passivant: In HSE06 these atoms have left their sites in the clean stack, by up to 2.0 Å: in charge +2, O164. The energies and levels of such a charge include that rearrangement. With the passivant: In HSE06's charge +2 the stack's own anions have bonded to each other (N6–O164), which takes two holes. A level that makes such a bond may be the stack's own, and the search reaches it beside only some defects. ", "HSE06": 2.45, "HISS": 2.84, "TASK": 2.16, "r²SCAN": 1.97}], "agreement": {"margin": 0.05, "HISS against HSE06": {"on_each_member's_sign": {"agree": 2, "disagree": 0}, "on_each_pair's_order": {"agree": 1, "disagree": 0}, "mean_difference": 0.525, "mean_absolute_difference_as_percent_of_the_mean_size": 15.7, "mean_absolute_difference_in_changes_between_members_as_percent_of_their_mean_size": 15.2}, "TASK against HSE06": {"on_each_member's_sign": {"agree": 2, "disagree": 0}, "on_each_pair's_order": {"agree": 1, "disagree": 0}, "mean_difference": -0.305, "mean_absolute_difference_as_percent_of_the_mean_size": 9.1, "mean_absolute_difference_in_changes_between_members_as_percent_of_their_mean_size": 1.7}, "r²SCAN against HSE06": {"on_each_member's_sign": {"agree": 2, "disagree": 0}, "on_each_pair's_order": {"agree": 1, "disagree": 0}, "mean_difference": -0.615, "mean_absolute_difference_as_percent_of_the_mean_size": 18.4, "mean_absolute_difference_in_changes_between_members_as_percent_of_their_mean_size": 15.2}}}]}